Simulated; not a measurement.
{"formula": "Sr2AlO3F", "space_group": "P4/nmm", "property": "Seebeck coefficient against doping and temperature", "of": {"carriers": "holes"}, "method": {"name": "Boltzmann equation at a constant relaxation time, on HSE06's bands with spin–orbit coupling, as our own script fitted them to its levels and r²SCAN's", "program": "The DFT code and BoltzTraP2 26.3.1", "known_error": "In our only tests with gaps over 1 eV in r²SCAN, on three oxides and TiCoSb, whose gaps reach 2.2 eV, it fell short of all 14 measured coefficients, typically by a third. Our checks add no k-points between the lines that a note describes, so a value can occasionally be off by several times what they show, above all where many bands cross near an edge, as in a supercell."}, "notes": ["Each mass is that of one parabolic band with as many holes and the same conductivity or Seebeck coefficient.", "While one sign of carrier conducts, the coefficient depends on how the relaxation time changes with energy, and not on its length. The second set of values has scattering in proportion to the density of states, which in doped crystals missed measurements by more, nearly always falling short, and sometimes had the wrong sign.", "The highest power factor is sought among the dopings of 10¹⁷ to 10²¹ per cm³ that give the coefficient the carriers' own sign, and leave the Fermi level within 0.5 eV of the gap.", "Doping only moves the Fermi level in the static crystal's bands, which is crude at 10²¹ per cm³. Phonon drag and polarons are left out, and whether the crystal can be so doped or so heated isn't calculated.", "The remaining notes are on the crystal's structure and ground state.", "The gap in r²SCAN is typically 20 to 30% too narrow, by our tests."], "caution": "Some of these results are doubtful; see the notes after them.", "structure": {"origin_choice": 2, "cell": {"a": 3.725, "c": 13.21}, "sites": [["Sr", "2c", 0.25, 0.25, 0.1018], ["Sr", "2c", 0.25, 0.25, 0.3765], ["Al", "2c", 0.25, 0.25, 0.7743], ["O", "2c", 0.25, 0.25, 0.9117], ["O", "4f", 0.75, 0.25, 0.2513], ["F", "2c", 0.25, 0.25, 0.5686]], "relaxed_in": "r²SCAN", "starting_structure": "a calculated one, made by putting other elements into a structure from the Materials Project or the Crystallography Open Database and relaxing it with the learned potential PET-OMat"}, "values": {"net_doping_per_cm3": [1e+18, 1e+19, 1e+20, 1e+21], "seebeck_coefficient_microvolt_per_K": {"300 K": [593, 394, 196, 38], "600 K": [652, 453, 255, 73], "900 K": [688, 490, 292, 105]}, "seebeck_coefficient_with_scattering_by_density_of_states_microvolt_per_K": {"300 K": [589, 391, 192, 29], "600 K": [642, 444, 245, 57], "900 K": [672, 474, 275, 80]}, "seebeck_coefficient_by_axis_microvolt_per_K": {"a": {"300 K": [593, 394, 196, 38], "600 K": [652, 453, 255, 73], "900 K": [688, 490, 292, 105]}, "c": {"300 K": [null, null, null, null], "600 K": [null, null, null, null], "900 K": [null, null, null, null]}}, "conductivity_over_relaxation_time_1e18_per_ohm_m_s": {"300 K": [0.022, 0.22, 2.2, 19], "600 K": [0.021, 0.21, 2.1, 19], "900 K": [0.02, 0.2, 2.0, 18]}, "conductivity_over_relaxation_time_by_axis_1e18_per_ohm_m_s": {"a": {"300 K": [0.034, 0.34, 3.4, 29], "600 K": [0.032, 0.32, 3.2, 28], "900 K": [0.03, 0.3, 3.0, 27]}, "c": {"300 K": [null, null, null, null], "600 K": [null, null, null, null], "900 K": [null, null, null, null]}}, "fermi_level_below_the_valence_band_top_eV": {"300 K": [-0.13, -0.07, 0.0, 0.18], "600 K": [-0.29, -0.17, -0.04, 0.17], "900 K": [-0.47, -0.29, -0.1, 0.16]}, "conductivity_mass_in_electron_masses": {"300 K": [1.3, 1.3, 1.3, 1.4], "600 K": [1.3, 1.3, 1.3, 1.5], "900 K": [1.4, 1.4, 1.4, 1.6]}, "seebeck_mass_in_electron_masses": {"300 K": [2.2, 2.1, 2.0, 1.3], "600 K": [1.7, 1.7, 1.6, 1.3], "900 K": [1.5, 1.5, 1.5, 1.3]}, "highest_power_factor_over_relaxation_time_1e10_W_per_m_K2_s": {"300 K": 8.8, "600 K": 16, "900 K": 24}, "doping_at_that_power_factor_per_cm3": {"300 K": 1e+20, "600 K": 3e+20, "900 K": 4e+20}, "seebeck_coefficient_at_that_power_factor_microvolt_per_K": {"300 K": 170, "600 K": 171, "900 K": 172}, "gap_of_these_bands_eV": 5.07}, "ground_state": {"method": "r²SCAN", "program": "dft", "energy_above_hull_meV_per_atom": 17, "magnetic_order": "none"}, "notes_on_the_results": {"notes": ["The bands are r²SCAN's, corrected by a fit to HSE06's own levels at 40 k-points. Near the edges the fit misses a point that is left out of it by about 1 meV, on average.", "The bands have a gap of 5.07 eV, against a gap of 4.07 eV in r²SCAN with spin–orbit coupling.", "The sums count the calculated bands' states within 1.2 eV of the band edges, with BoltzTraP2's limit on the Fermi function's argument (fd._FD_XMAX) set to 60. For the second set, our script finds the mean squared velocity at each energy in bins of 0.005 meV, on up to eight randomly shifted k-meshes.", "BoltzTraP2 interpolated the bands from 309 k-points that symmetry leaves distinct, and misses further points near the edges by about 1 meV. The crystal's lattice planes lie up to 13.2 Å apart, so each k-point near a band edge was put on a line of 16 across the zone, at right angles to those planes. As a check, the sums were repeated with lines of half as many, and with a Fourier series that is smoother from one line to the next, each time with other random shifts. That changes the given tables of Seebeck coefficients and conductivities by 1% or less, with a coefficient's size taken as at least 86 μV/K and at most 500. Any that it changes by over 5%, or doesn't give, is null, as is an axis's coefficient wherever its conductivity is. So is any mass or power factor that rests on one, or itself changes by over 10%, or whose best doping isn't settled. The values along an axis are null wherever it conducts under 2% as well as the best, since the fit's errors of a few meV can exceed the bands' own dispersion along it.", "The values without an axis are for grains of all orientations side by side. It can conduct under 5% as well along c as it does at best, so the coefficient there is of little use."]}, "run_times": {"this_property": ["r²SCAN+SOC single point with band energies, 5 runs (14 atoms, 50 k-points): from 5 s (bands at 10 k-points) to 21 s (bands at 77 k-points) on 16 vCPUs (AMD EPYC), summing to 52 s.", "Gaussian-process model of a hybrid's correction to the bands, 3 runs: 1 s each on 4 vCPUs (AMD EPYC), summing to 3 s.", "HSE06+SOC single point with band energies, 2 runs (14 atoms, 36 k-points, light settings): 49 s (bands at 18 k-points) and 59 s (bands at 12 k-points) on 16 vCPUs (AMD EPYC).", "r²SCAN+SOC single point with band energies, 2 runs (14 atoms, 50 k-points, bands at 112 k-points): 33 to 35 s each on 16 vCPUs (Intel Xeon).", "BoltzTraP2, band interpolation and Boltzmann transport, 3 runs (14 atoms, 8 bands): from 27 s (172 irreducible k-points) to 36 s (309 irreducible k-points) on 4 vCPUs (AMD EPYC), summing to 96 s.", "Together these used 67 vCPU-minutes."]}}